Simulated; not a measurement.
{"formula": "NaCdPO4", "space_group": "Pnma", "property": "lattice thermal conductivity", "of": {"temperature_K": 600}, "method": {"name": "the phonons' Boltzmann equation with three-phonon, four-phonon and isotope scattering, and wave-like tunnelling between branches, on forces from r²SCAN", "program": "The DFT code, phono3py 4.13 and FourPhonon 1.3, with our own scripts for the force constants", "known_error": "In our test of r²SCAN near 300 K on 7 crystals with such strongly damped phonons, it was typically a factor of 1.4 from the measured value, and mostly too low."}, "notes": ["The conductivity is a mean over directions, for the perfect lattice as it is at 0 K, whether or not that survives to this temperature.", "The force constants were fitted to the forces in 50 randomly displaced supercells, with Born charges found by perturbation theory with r²SCAN.", "The strongest bonds set the cubic forces' share, which says little of a loosely held atom.", "The carriers' medians are weighted by the heat that each mode carries, and that of the free path needn't be the product of the other two. These medians follow whichever modes still carry the heat, so more scattering can raise them.", "Branches are counted from the lowest at each wavevector.", "The phonons' mesh has 189 wavevectors, and a listed mode's share of the heat is that of all its equivalent wavevectors together. The modes nearest Γ also stand for the longer waves that the mesh misses, so their shares, and those of the lowest frequencies, depend on the mesh. The four-phonon rates are sampled at random, so the lifetime and share of a mode that is scattered mostly that way can be far off.", "Tunnelling between branches is in the conductivity, and is left out of the shares of the heat and of the medians.", "An element's sites are numbered in the order in which the structure lists them.", "Wavevectors q are in the reciprocal axes of the conventional cell.", "The remaining notes are on the crystal's structure and ground state.", "The gap in r²SCAN is typically 20 to 30% too narrow, by our tests."], "caution": "Some of these results are doubtful; see the notes after them.", "structure": {"cell": {"a": 10.859, "b": 6.512, "c": 5.042}, "sites": [["Na", "4a", 0, 0, 0], ["Cd", "4c", 0.2149, 0.25, 0.4824], ["P", "4c", 0.3975, 0.25, 0.9302], ["O", "4c", 0.0306, 0.25, 0.677], ["O", "4c", 0.3946, 0.25, 0.2339], ["O", "8d", 0.1698, 0.5615, 0.3064]], "relaxed_in": "r²SCAN", "starting_structure": "a measured one from the Crystallography Open Database"}, "values": {"conductivity_W_per_m_K": 1.5, "conductivity_by_axis_W_per_m_K": {"a": 1.3, "b": 1.8, "c": 1.6}, "isotopically_pure_conductivity_W_per_m_K": 1.6, "conductivity_in_100_nm_grains_W_per_m_K": 1.4, "conductivity_by_axis_within_one_100_nm_grain_W_per_m_K": {"a": 1.2, "b": 1.6, "c": 1.4}, "frequency_below_which_heat_is_carried_in_100_nm_grains_cm-1": {"50%": 61, "90%": 237}, "percent_of_heat_by_the_lowest_three_branches_in_100_nm_grains": 61, "lattice_thermal_diffusivity_mm2_per_s": 0.53, "isochoric_heat_capacity_MJ_per_m3_K": 2.9, "heat_carriers": {"median_free_path_nm": 7.8, "median_speed_km_per_s": 2.5, "median_lifetime_ps": 2.7, "percent_of_heat_capacity_that_carries_half_the_heat": 0.73}, "frequency_below_which_heat_is_carried_cm-1": {"50%": 54, "90%": 203}, "percent_of_heat_by_frequency_cm-1": {"0 to 100": 79, "100 to 200": 11, "200 to 300": 3, "300 to 400": 0, "400 to 500": 0, "500 to 600": 1, "600 to 700": 0, "700 to 800": 0, "800 to 900": 0, "900 to 1000": 2, "over 1000": 3}, "percent_of_heat_by_branch": {"1": 27, "2": 22, "3": 17, "4": 4, "5": 5, "6": 2, "7 to 84": 23}, "modes_that_carry_the_most_heat": [{"branch": 3, "at": "q = (0, 1/7, 0)", "equivalent_wavevectors": 2, "frequency_cm-1": 42, "speed_km_per_s": 5.6, "lifetime_ps": 8.7, "percent_of_heat": 4.8}, {"branch": 1, "at": "q = (1/3, 0, 1/9)", "equivalent_wavevectors": 4, "frequency_cm-1": 35, "speed_km_per_s": 2.6, "lifetime_ps": 16, "percent_of_heat": 4.5}, {"branch": 3, "at": "q = (0, 0, 1/9)", "equivalent_wavevectors": 2, "frequency_cm-1": 42, "speed_km_per_s": 5.4, "lifetime_ps": 8.3, "percent_of_heat": 4.3}, {"branch": 2, "at": "q = (0, 1/7, 1/9)", "equivalent_wavevectors": 4, "frequency_cm-1": 32, "speed_km_per_s": 3.0, "lifetime_ps": 14, "percent_of_heat": 4.2}, {"branch": 1, "at": "q = (0, 1/7, 0)", "equivalent_wavevectors": 2, "frequency_cm-1": 21, "speed_km_per_s": 2.8, "lifetime_ps": 18, "percent_of_heat": 2.6}, {"branch": 2, "at": "q = (1/3, 1/7, 1/9)", "equivalent_wavevectors": 8, "frequency_cm-1": 44, "speed_km_per_s": 2.8, "lifetime_ps": 4.9, "percent_of_heat": 2.6}, {"branch": 1, "at": "q = (1/3, 1/7, 0)", "equivalent_wavevectors": 4, "frequency_cm-1": 33, "speed_km_per_s": 2.5, "lifetime_ps": 8.7, "percent_of_heat": 2.3}, {"branch": 1, "at": "q = (1/3, 1/7, 1/9)", "equivalent_wavevectors": 8, "frequency_cm-1": 38, "speed_km_per_s": 2.5, "lifetime_ps": 5.1, "percent_of_heat": 2.3}], "heat_capacity_weighted_anharmonic_linewidth_percent_of_frequency": 7.4, "cubic_forces_at_classical_thermal_displacements_percent_of_harmonic": 20, "four_phonon_percent_of_heat_carrying_phonons_scattering": 18, "tunnelling_percent_of_conductivity": 32}, "ground_state": {"method": "r²SCAN", "program": "dft", "energy_above_hull_meV_per_atom": 0, "magnetic_order": "none"}, "notes_on_the_results": {"notes": ["The conductivity would be 19% higher without four-phonon scattering, and unchanged in the relaxation-time approximation.", "Our own correction for the longest sound waves, which phono3py's mesh samples poorly, gives 11% of the conductivity.", "The grains' walls are taken to scatter every phonon. The conductivity in grains includes 0.49 W/(m K) of tunnelling, which was calculated again with the walls' scattering added to the modes' widths. The values by axis within one grain include tunnelling.", "Tunnelling isn't calculated again for the mean values without four-phonon scattering and with one isotope of each element, but is held at 0.49 W/(m K).", "By the fitted force constants, the lowest optical mode at Γ is 68 cm⁻¹, moving the atoms mostly along b, with 37% of its kinetic energy on Cd, 33% on Na and 21% on O (11% on O1); and the lowest mode of the waves that double the cell, at q = (1/2, 0, 0), is 42 cm⁻¹, moving the atoms mostly along b, with 53% of its kinetic energy on Cd, 25% on O (13% on O3), 12% on P and 10% on Na. A mode can be low because its atoms are heavy, so these shares needn't show which atom is held most loosely.", "At 600 K its phonons are strongly damped. Heat then also shifts their frequencies, which is left out, and can change the value by a third or more.", "A separate calculation of its harmonic spectrum, by frozen waves, found no imaginary mode at its own wavevectors.", "The remaining notes are on the crystal's structure and ground state.", "The crystal's relaxation began in space group Pna2_1 with 28 atoms in the primitive cell, and ended within 0.03 Å of the higher symmetry of space group Pnma."]}, "run_times": {"this_property": ["Drawing of randomly displaced supercells: 2 s on 4 vCPUs (AMD EPYC).", "r²SCAN single point, 48 runs: from 8 s (84 atoms, 3 k-points) to 47 s (112 atoms, 4 k-points) on 16 vCPUs (AMD EPYC), summing to 14 min.", "r²SCAN single point, 6 runs: from 19 s (84 atoms, 2 k-points) to 22 s (112 atoms, 1 k-point) on 4 vCPUs, summing to 2.1 min.", "r²SCAN DFPT permittivity and Born charges with their ground state (28 atoms, 36 k-points, further k-points of its own for the field's response): 31 s on 16 vCPUs (AMD EPYC).", "phono3py and FourPhonon, phonon Boltzmann transport with three-phonon scattering and randomly sampled four-phonon processes, after a fit of force constants to given forces (28 atoms, 189 three-phonon q-points): 5.4 min on 16 vCPUs (AMD EPYC).", "Together these used 5.4 vCPU-hours."]}}